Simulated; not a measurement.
{"material": "VNi₂Ga on AlGaAs₂(001)", "family": "metallic compounds on III–V and II–VI semiconductors", "design": {"semiconductor": "AlGaAs2", "face": "(001)", "contact": "VNi2Ga"}, "name": "VNi₂Ga on AlGaAs₂(001)", "semiconductor": "AlGaAs2", "semiconductor_face": "(001)", "contact": "VNi2Ga", "contact_structure": "relaxed from COD 1522462", "contact_space_group": "Fm-3m", "spin": "none, so any magnetic order is left out", "terminating_element": null, "segregated_element": null, "method": "Periodic cells of alternating semiconductor and contact, each with two interfaces and its own orientation of the contact, which takes the strain. The learned potential PET-MAD chose each cell's endings and arrangement. Our DFT code then relaxed all but the semiconductor's middle in r²SCAN (PAW, 480 eV). A barrier joins r²SCAN's Fermi level to the bulk's HSE06 band edges through the electrostatic potential in that middle, with spin–orbit coupling in the valence edge. It and the interface energy are means of the cell's two interfaces. The interface energy is against the bulk semiconductor and the strained contact, whose strain energy is the learned potential's, at the chemical potentials given, which are in the middle of any range that is left free, and against the pure element for any added atoms. That with no reservoir has each cell at the potentials that favour it least, of those that the two crystals allow with the difference between the two mixed elements held as given. A relaxation has settled once its forces are under 0.12 eV/Å and the next step promises under 0.03 eV, or once they are under 0.35 eV/Å and two steps have gained under 0.03 eV.", "check_against_measurements": {"summary": "This method failed its comparison with measurements on such contacts. Against 47 published barriers of cleanly laid contacts on III–V crystals, nearly all pure metals and two on an antimony-covered face, it was 0.30 eV off (root mean square), and 0.19 eV too low on average. The difference between two contacts on one crystal was 0.22 eV off, which is worse than the 0.17 eV of predicting none, though the difference between two semiconductors under one metal did beat that. These compounds, the ordered alloys and interface energies are unchecked. So these values are this method's, and aren't known to be a real contact's.", "properties": {}}, "notes": ["with one cell, the barrier is that of the arrangement found, and another search could give a different one", "arsenic's chemical potential is against its layers as r²SCAN relaxed them, which lie much further apart than in grey arsenic", "every interface is clean and at 0 K; the search lets the outer 3 to 4 Å of each crystal mix, which for a reactive metal can take up most or all of the contact, as that may be only 11 Å thick", "the search is short and can miss the lowest arrangement, and the barriers have no image lowering or band bending", "the k-mesh is shifted to leave out the zone's centre, so states at a band's very edge aren't sampled; a negative barrier means that the Fermi level lies in the band, and its size is rough", "VASP supplied the band edges' small steps from the k-mesh to the true extrema, and the spin–orbit shift", "the two mixed elements' chemical potentials differ as the energies of formation of AlAs and GaAs do, or as nearly as the contact allows", "AlGaAs₂ is an ordered crystal, which stands for the alloy with equal parts", "a parent compound's calculated gap is 0.2 to 0.4 eV too narrow, so this crystal's is probably narrower than the real alloy's"], "caution": "Some of these results are doubtful; see the notes after them.", "electron_barrier_eV": 0.73, "hole_barrier_eV": 1.01, "hse06_band_gap_eV": 1.74, "interface_energy_J_per_m2": 0.5, "interface_energy_with_no_reservoir_J_per_m2": 1.03, "values_are": "means over the cells", "cells_without_a_result": 0, "barrier_standard_error_eV": 0.14, "barrier_standard_error_is": "from the 0.14 eV by which such a contact's cells usually scatter", "chemical_potentials_against_the_elements_eV": {"Al": -0.79, "Ga": -0.45, "As": -0.45, "V": -0.38, "Ni": -0.19}, "cells": [{"contact_face": "(100)", "contact_strains_percent": [-1.1, -1.1], "area_angstrom2": 64.5, "formula": "Al16As36Ga32Ni38V16", "electron_barrier_eV": 0.73, "hole_barrier_eV": 1.01, "interface_energy_J_per_m2": 0.5, "rough_electron_barriers_at_the_semiconductors_upper_and_lower_faces_from_the_field_in_its_middle_eV": [0.78, 0.68], "k_mesh": [4, 4, 1], "largest_force_eV_per_angstrom": 0.071, "relaxation_settled": true, "thickest_mixed_layer_angstrom": 0.0, "contact_atoms": 70, "contact_atoms_over_3.6_angstrom_from_the_semiconductors": 48, "structure_from_the_learned_potential": {"lattice_angstrom": [[8.029, 0.0, 0.0], [0.0, 8.029, 0.0], [-2.005, -2.02, 36.772]], "species": ["Ni", "Ni", "Ni", "Ni", "Ni", "Ni", "Ni", "Ni", "V", "V", "V", "V", "Ga", "Ga", "Ga", "Ga", "Ni", "Ni", "Ni", "Ni", "Ni", "Ni", "Ni", "Ni", "As", "As", "As", "As", "Al", "Al", "Al", "Al", "As", "As", "As", "As", "Ga", "Ga", "Ga", "Ga", "As", "As", "As", "As", "Al", "Al", "Al", "Al", "As", "As", "As", "As", "Ga", "Ga", "Ga", "Ga", "As", "As", "As", "As", "Al", "Al", "Al", "Al", "As", "As", "As", "As", "Ga", "Ga", "Ga", "Ga", "As", "As", "As", "As", "Al", "Al", "Al", "Al", "As", "As", "As", "As", "Ga", "Ga", "Ga", "Ga", "As", "As", "As", "As", "Ni", "Ni", "Ni", "Ni", "Ni", "Ni", "Ga", "Ga", "Ga", "V", "V", "V", "V", "Ga", "Ni", "Ni", "Ni", "Ni", "Ni", "Ni", "Ni", "Ni", "V", "V", "V", "V", "Ga", "Ga", "Ga", "Ga", "Ni", "Ni", "Ni", "Ni", "Ni", "Ni", "Ni", "Ni", "V", "V", "V", "V", "Ga", "Ga", "Ga", "Ga"], "cartesian_positions_angstrom": [[6.027, 2.011, -15.52], [2.011, 6.026, -15.506], [2.014, 2.007, -15.497], [6.027, 6.023, -15.511], [4.014, 4.011, -15.494], [4.01, 8.028, -15.492], [0.01, 8.025, -15.494], [0.007, 4.013, -15.492], [6.022, 4.013, -14.044], [2.008, 4.017, -14.041], [2.007, 8.028, -14.04], [6.022, 8.032, -14.045], [0.001, 2.005, -14.041], [4.02, 6.02, -14.041], [4.026, 2.006, -14.038], [0.003, 6.02, -14.038], [-0.004, 4.011, -12.678], [4.012, 8.026, -12.678], [4.012, 4.013, -12.677], [-0.005, 8.027, -12.678], [2.016, 2.012, -12.624], [6.029, 6.027, -12.623], [2.016, 6.026, -12.617], [6.033, 2.012, -12.615], [2.004, 4.018, -11.35], [6.019, 8.032, -11.35], [2.004, 0.006, -11.35], [6.019, 4.02, -11.35], [2.01, 6.027, -9.913], [6.024, 2.012, -9.912], [2.01, 2.012, -9.911], [6.025, 6.027, -9.91], [4.016, 6.026, -8.522], [4.016, 2.012, -8.522], [0.002, 2.012, -8.522], [0.003, 6.026, -8.522], [4.017, 4.019, -7.091], [4.017, 8.033, -7.091], [0.001, 4.019, -7.091], [0.001, 8.033, -7.091], [6.024, 0.0, -5.675], [6.024, 4.015, -5.675], [2.009, 0.0, -5.676], [2.009, 4.015, -5.676], [6.022, 6.022, -4.256], [6.022, 2.007, -4.256], [2.007, 6.022, -4.256], [2.007, 2.007, -4.256], [0.0, 6.022, -2.844], [0.0, 2.007, -2.844], [4.015, 6.022, -2.844], [4.015, 2.007, -2.844], [0.0, 0.0, -1.422], [0.0, 4.015, -1.422], [4.015, 0.0, -1.422], [4.015, 4.015, -1.422], [6.022, 0.0, 0.0], [6.022, 4.015, 0.0], [2.007, 0.0, 0.0], [2.007, 4.015, 0.0], [6.022, 6.022, 1.411], [6.022, 2.007, 1.411], [2.007, 6.022, 1.411], [2.007, 2.007, 1.411], [0.0, 6.022, 2.822], [0.0, 2.007, 2.822], [4.015, 6.022, 2.822], [4.015, 2.007, 2.822], [0.0, 0.0, 4.245], [0.0, 4.015, 4.245], [4.015, 0.0, 4.245], [4.015, 4.015, 4.245], [6.014, -0.004, 5.677], [6.014, 4.012, 5.677], [2.016, -0.004, 5.676], [2.016, 4.011, 5.677], [2.041, 6.018, 7.082], [5.984, 6.019, 7.084], [2.042, 2.003, 7.083], [5.985, 2.004, 7.084], [8.028, 6.014, 8.448], [8.028, 2.0, 8.448], [4.012, 6.013, 8.559], [4.012, 1.999, 8.558], [8.028, 8.021, 9.825], [8.029, 4.006, 9.826], [4.015, 8.019, 9.985], [4.014, 4.005, 9.987], [6.138, 4.0, 11.415], [1.887, 4.001, 11.416], [1.886, 8.017, 11.416], [6.139, 8.015, 11.415], [4.014, 8.01, 12.542], [4.014, 4.002, 12.549], [2.019, 6.01, 12.655], [6.021, 1.994, 12.659], [2.016, 1.996, 12.657], [6.017, 6.008, 12.659], [8.033, 6.005, 13.93], [8.032, 1.988, 13.934], [4.017, 1.988, 13.972], [6.103, 4.0, 13.956], [6.102, 8.014, 13.957], [1.931, 4.001, 13.958], [1.932, 8.014, 13.958], [4.016, 6.008, 13.98], [4.021, 3.996, 15.357], [4.022, -0.013, 15.366], [8.034, 8.008, 15.421], [8.034, 3.999, 15.418], [6.005, 1.991, 15.43], [2.031, 1.991, 15.43], [6.011, 6.006, 15.432], [2.024, 6.008, 15.435], [4.017, 6.006, 16.886], [4.017, 1.994, 16.89], [8.03, 6.006, 16.896], [8.032, 1.993, 16.89], [2.034, 8.016, 16.875], [2.034, 3.999, 16.872], [6.006, 8.014, 16.874], [6.006, 3.998, 16.874], [4.022, 8.013, 18.37], [4.02, 4.004, 18.368], [8.035, 8.019, 18.307], [8.036, 3.997, 18.311], [6.016, 6.008, 18.341], [6.024, 1.993, 18.341], [2.023, 6.008, 18.338], [2.018, 1.996, 18.342], [2.0, 4.003, 19.797], [1.998, 8.016, 19.795], [6.036, 4.001, 19.796], [6.04, 8.016, 19.796], [8.035, 6.01, 19.8], [8.035, 1.992, 19.805], [4.019, 6.008, 19.822], [4.021, 1.995, 19.818]]}, "structure_relaxed_in_r2scan": {"lattice_angstrom": [[8.029, 0.0, 0.0], [0.0, 8.029, 0.0], [-2.0, -2.019, 36.767]], "species": ["Ni", "Ni", "Ni", "Ni", "Ni", "Ni", "Ni", "Ni", "V", "V", "V", "V", "Ga", "Ga", "Ga", "Ga", "Ni", "Ni", "Ni", "Ni", "Ni", "Ni", "Ni", "Ni", "As", "As", "As", "As", "Al", "Al", "Al", "Al", "As", "As", "As", "As", "Ga", "Ga", "Ga", "Ga", "As", "As", "As", "As", "Al", "Al", "Al", "Al", "As", "As", "As", "As", "Ga", "Ga", "Ga", "Ga", "As", "As", "As", "As", "Al", "Al", "Al", "Al", "As", "As", "As", "As", "Ga", "Ga", "Ga", "Ga", "As", "As", "As", "As", "Al", "Al", "Al", "Al", "As", "As", "As", "As", "Ga", "Ga", "Ga", "Ga", "As", "As", "As", "As", "Ni", "Ni", "Ni", "Ni", "Ni", "Ni", "Ga", "Ga", "Ga", "V", "V", "V", "V", "Ga", "Ni", "Ni", "Ni", "Ni", "Ni", "Ni", "Ni", "Ni", "V", "V", "V", "V", "Ga", "Ga", "Ga", "Ga", "Ni", "Ni", "Ni", "Ni", "Ni", "Ni", "Ni", "Ni", "V", "V", "V", "V", "Ga", "Ga", "Ga", "Ga"], "cartesian_positions_angstrom": [[6.021, 2.006, -15.509], [2.005, 6.021, -15.477], [2.006, 2.006, -15.47], [6.02, 6.021, -15.503], [4.01, 4.012, -15.452], [4.009, 8.027, -15.452], [-0.003, 8.026, -15.452], [-0.002, 4.011, -15.452], [6.02, 4.011, -14.042], [2.005, 4.014, -14.04], [2.005, 8.026, -14.04], [6.019, 8.028, -14.042], [-0.011, 2.005, -14.033], [4.018, 6.02, -14.033], [4.022, 2.005, -14.032], [-0.008, 6.019, -14.032], [-0.004, 4.012, -12.708], [4.016, 8.028, -12.708], [4.016, 4.013, -12.708], [-0.004, 8.027, -12.708], [2.004, 2.006, -12.622], [6.019, 6.02, -12.609], [2.004, 6.02, -12.614], [6.019, 2.006, -12.6], [2.006, 4.012, -11.367], [6.02, 8.026, -11.363], [2.005, -0.0, -11.367], [6.02, 4.015, -11.363], [2.007, 6.021, -9.936], [6.021, 2.006, -9.932], [2.006, 2.006, -9.935], [6.021, 6.021, -9.93], [4.012, 6.022, -8.527], [4.013, 2.007, -8.527], [-0.0, 2.007, -8.527], [0.001, 6.022, -8.527], [4.014, 4.015, -7.102], [4.014, 8.029, -7.102], [-0.0, 4.015, -7.102], [-0.0, 8.029, -7.102], [6.022, 0.0, -5.677], [6.021, 4.015, -5.677], [2.007, 0.0, -5.677], [2.007, 4.015, -5.677], [6.022, 6.022, -4.256], [6.022, 2.007, -4.256], [2.007, 6.022, -4.256], [2.007, 2.007, -4.256], [0.0, 6.022, -2.844], [0.0, 2.007, -2.844], [4.015, 6.022, -2.844], [4.015, 2.007, -2.844], [0.0, 0.0, -1.422], [0.0, 4.015, -1.422], [4.015, 0.0, -1.422], [4.015, 4.015, -1.422], [6.022, 0.0, 0.0], [6.022, 4.015, 0.0], [2.007, 0.0, 0.0], [2.007, 4.015, 0.0], [6.022, 6.022, 1.411], [6.022, 2.007, 1.411], [2.007, 6.022, 1.411], [2.007, 2.007, 1.411], [0.0, 6.022, 2.822], [0.0, 2.007, 2.822], [4.015, 6.022, 2.822], [4.015, 2.007, 2.822], [0.0, 0.0, 4.245], [0.0, 4.015, 4.245], [4.015, 0.0, 4.245], [4.015, 4.015, 4.245], [6.016, -0.004, 5.667], [6.016, 4.011, 5.667], [2.014, -0.004, 5.666], [2.014, 4.011, 5.666], [2.042, 6.018, 7.088], [5.989, 6.018, 7.089], [2.042, 2.003, 7.088], [5.989, 2.003, 7.089], [8.031, 6.015, 8.455], [8.031, 2.001, 8.455], [4.015, 6.014, 8.557], [4.015, 2.0, 8.557], [8.032, 8.022, 9.846], [8.032, 4.008, 9.847], [4.017, 8.02, 9.996], [4.017, 4.006, 9.997], [6.142, 4.002, 11.412], [1.894, 4.002, 11.413], [1.893, 8.017, 11.413], [6.143, 8.017, 11.413], [4.019, 8.017, 12.526], [4.018, 4.003, 12.531], [2.001, 6.009, 12.699], [6.034, 1.995, 12.698], [2.001, 1.995, 12.698], [6.034, 6.009, 12.698], [8.033, 6.007, 13.95], [8.033, 1.992, 13.952], [4.018, 1.993, 13.965], [6.077, 4.001, 13.961], [6.076, 8.016, 13.961], [1.96, 4.001, 13.961], [1.961, 8.017, 13.961], [4.018, 6.01, 13.967], [4.02, 4.0, 15.345], [4.02, -0.013, 15.348], [8.033, 8.013, 15.416], [8.033, 4.0, 15.417], [6.019, 1.994, 15.386], [2.019, 1.995, 15.386], [6.02, 6.009, 15.387], [2.017, 6.01, 15.386], [4.019, 6.008, 16.878], [4.019, 1.994, 16.877], [8.034, 6.008, 16.892], [8.034, 1.993, 16.894], [2.036, 8.016, 16.864], [2.036, 4.001, 16.863], [6.003, 8.016, 16.865], [6.003, 4.001, 16.864], [4.02, 8.015, 18.366], [4.019, 4.001, 18.365], [8.035, 8.015, 18.297], [8.035, 4.0, 18.3], [6.024, 6.008, 18.339], [6.025, 1.993, 18.34], [2.013, 6.008, 18.338], [2.013, 1.994, 18.34], [2.001, 4.001, 19.801], [2.0, 8.016, 19.802], [6.039, 4.001, 19.801], [6.04, 8.015, 19.801], [8.033, 6.009, 19.813], [8.034, 1.992, 19.814], [4.018, 6.007, 19.821], [4.019, 1.995, 19.821]]}}], "notes_on_the_results": {"notes": ["the search could add or remove atoms at the chemical potentials given, as if from a reservoir, and the interface energy includes what that gained; had the two crystals been their only source, with pure elements left over or the alloy's proportions shifted, the same cells would give 1.03 J/m², or less if those elements reacted in turn", "along (001) this ordered alloy is a stack of pure planes, and the search tried only three of each face's four endings, so which parent compound's layer meets the contact, and a surplus of up to a plane, may come from that limit or from only a slight preference"]}, "run_times": ["structure search with the learned potential PET-MAD, 2 runs (138 to 175 atoms): 763 to 811 s each on 16 vCPUs (AMD EPYC).", "r²SCAN relaxation in our DFT code (138 atoms): 234 s on 16 vCPUs (AMD EPYC).", "r²SCAN single point in our DFT code (138 atoms): 945 s on 16 vCPUs (AMD EPYC)."]}